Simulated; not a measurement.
{"formula": "Sr2Au2Al3", "space_group": "C2/m", "property": "electric field gradients and quadrupole couplings", "method": {"name": "r²SCAN", "program": "dft", "known_error": "These runs use's own PAW data, which differ from the ground state's."}, "notes": ["The gradients are for atoms at rest. Vzz is the tensor's principal value of largest size. A coupling is the size of eQVzz/h, for the isotope's tabulated quadrupole moment Q (Stone, IAEA, INDC(NDS)-0833, 2021). A site's number counts its element's sites in the structure's order.", "Spin–orbit coupling is left out, which can move the gradients at and beside Au. In our tests it moved some heavy elements' by next to nothing, and Bi's in Bi₂Se₃ by over half."], "caution": "Some of these results are doubtful; see the notes after them.", "values": {"sites": {"Sr": {"Vzz_1e21_V_per_m2": -7.39, "asymmetry": 0.94, "isotope": "87Sr", "quadrupole_coupling_size_MHz": 54.5, "highest_NQR_line_MHz": 8.4}, "Au": {"Vzz_1e21_V_per_m2": -13.1, "asymmetry": 0.76, "Vzz_axis": "along b", "isotope": "197Au", "quadrupole_coupling_size_MHz": 173, "highest_NQR_line_MHz": 94.4}, "Al1": {"Vzz_1e21_V_per_m2": -1.83, "asymmetry": 0.99, "isotope": "27Al", "quadrupole_coupling_size_MHz": 6.49, "highest_NQR_line_MHz": 1.72}, "Al2": {"Vzz_1e21_V_per_m2": 1.73, "asymmetry": 0.36, "isotope": "27Al", "quadrupole_coupling_size_MHz": 6.14, "highest_NQR_line_MHz": 1.8}}}, "structure": {"cell": {"a": 11.692, "b": 4.303, "c": 7.638, "beta": 121.58}, "sites": [["Sr", "4i", 0.3656, 0, 0.2335], ["Au", "4i", 0.3622, 0, 0.787], ["Al", "2a", 0, 0, 0], ["Al", "4i", 0.1486, 0, 0.4281]], "relaxed_in": "r²SCAN", "starting_structure": "a calculated one from the Alexandria database"}, "ground_state": {"method": "r²SCAN", "program": "dft", "energy_above_hull_meV_per_atom": 66, "magnetic_order": "none"}, "notes_on_the_results": {"notes": ["By Löwdin's projections in the DFT code, Au's d orbitals hold 9.56 electrons, and dxy + dx²−y² − (dxz + dyz)/2 − dz² is +0.03, with z along the axis of Vzz. These counts move charge from anions to cations, so they compare only between sites with like neighbours, and to about 0.03 electron. A positive imbalance makes Vzz more positive, but uneven p orbitals, which aren't counted, often outweigh it.", "The gradient at Au is less sure than the known error says. Those of linear gold(I) were 11 to 38% too small, and those of square-planar gold(III) up to 1.9 mm/s off, most of all where the measured one is near zero.", "At Sr, Al1 and Al2, a coarser mesh of k-points may change the gradient by up to a quarter, or by 0.04 × 10²¹ V/m² where it is small.", "Where the asymmetry is near 1, Vzz's sign and axis say little."]}, "run_times": {"this_property": ["r²SCAN single point with electric field gradients (7 atoms, 2,673 k-points): 2.7 min on 4 vCPUs (Intel Xeon).", "r²SCAN single point with electric field gradients on a coarser k-mesh as a check (7 atoms, 1,200 k-points): 3.2 min on 4 vCPUs (Intel Xeon).", "r²SCAN single point (7 atoms, 576 k-points): 9 s on 16 vCPUs (AMD EPYC).", "Together these used 26 vCPU-minutes."]}}